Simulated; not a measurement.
{"formula": "MgCu5Au6", "space_group": "Immm", "property": "Bader charges", "method": {"name": "r²SCAN, with Bader's analysis of the density", "program": "our DFT code", "known_error": "In our tests on over 100 crystals, our DFT code's and VASP's mean charges of an element differed by 0.01 e in the median, and by about 0.3 e at most, in perchlorates, where our DFT code's match a calculation with all the electrons."}, "notes": ["Sites are numbered by element in the order of the structure's list, and are given only where an element's atoms differ by 0.05 e or more.", "A Bader charge is not an oxidation state: in a salt it's usually smaller, and in an alloy it also counts how the atoms share the space.", "Our own script averages the atoms' charges, and gives any maximum of the density on a bond between two like atoms of a non-metal or metalloid to those atoms.", "Electrons between the atoms, as in an electride, count as an atom's unless the density has a maximum there.", "The values leave out spin–orbit coupling."], "structure": {"cell": {"a": 4.147, "b": 6.939, "c": 12.446}, "sites": [["Mg", "2a", 0, 0, 0], ["Cu", "2d", 0.5, 0, 0.5], ["Cu", "4i", 0, 0, 0.3292], ["Cu", "4j", 0.5, 0, 0.1629], ["Au", "4h", 0, 0.2381, 0.5], ["Au", "8l", 0, 0.256, 0.1684]], "relaxed_in": "r²SCAN", "starting_structure": "a calculated one from the Alexandria database"}, "values": {"mean_charges_e": {"Mg": 1.64, "Cu": 0.32, "Au": -0.54}, "charges_of_unlike_sites_e": {"Cu1": 0.36, "Cu2": 0.36, "Cu3": 0.27, "Au1": -0.62, "Au2": -0.5}, "mean_basin_volumes_Å3": {"Mg": 5.2, "Cu": 11.3, "Au": 19.5}}, "ground_state": {"method": "r²SCAN", "program": "our DFT code", "energy_above_hull_meV_per_atom": 20, "magnetic_order": "none"}, "run_times": {"this_property": ["Our DFT code, r²SCAN single point with Bader charges (12 atoms, 480 k-points): 84 s on 4 vCPUs (Intel Xeon)."]}}